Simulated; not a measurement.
{"formula": "CaMg2Pd2Sn2", "space_group": "R-3m", "property": "Mössbauer parameters", "of": {"nucleus": "119Sn"}, "method": {"name": "r²SCAN", "program": "dft", "known_error": "In our tests its isomer shifts missed 27 measured ones by 0.12 mm/s on average, and its splittings were typically a quarter off, and too large for tin(II)."}, "notes": ["The parameters are for atoms at rest. Velocities are for the γ ray of 23.87 keV. The splitting has the sign of eQVzz, for the excited level's tabulated quadrupole moment Q of −132 mb (Stone, IAEA, INDC(NDS)-0833, 2021).", "The isomer shift is against CaSnO₃ or SnO₂, from the density at the nucleus by a straight line that is fitted to the measured shifts of 27 sites. How well it ranks similar crystals hasn't been tested.", "Spin–orbit coupling is left out, which can move the gradients at and beside Sn. In our tests it moved some heavy elements' by next to nothing, and Bi's in Bi₂Se₃ by over half."], "structure": {"cell": {"a": 4.518, "c": 25.744}, "sites": [["Ca", "3a", 0, 0, 0], ["Mg", "6c", 0, 0, 0.1389], ["Pd", "6c", 0, 0, 0.4421], ["Sn", "6c", 0, 0, 0.2563]], "relaxed_in": "r²SCAN", "starting_structure": "a calculated one from the Alexandria database"}, "values": {"sites": {"Sn": {"isomer_shift_mm_per_s": 1.9, "quadrupole_splitting_mm_per_s": 0.19, "Vzz_1e21_V_per_m2": -2.32, "asymmetry": 0, "Vzz_axis": "along c (towards a neighbouring Mg)"}}}, "ground_state": {"method": "r²SCAN", "program": "dft", "energy_above_hull_meV_per_atom": 85, "magnetic_order": "none"}, "notes_on_the_results": {"notes": ["By Löwdin's projections, Sn's valence shell holds 1.55 s and 3.46 p electrons, of which the p orbital along the axis of Vzz holds 1.23 electrons, and the two across it 1.12 each on average. These counts move charge from anions to cations, so they compare only between sites with like neighbours, and to about 0.03 electron. In our tests an imbalance of under 0.2 electron followed the gradient poorly. In a few test crystals an s electron was worth about +3.6 mm/s of shift, and a p electron −0.4."]}, "run_times": {"this_property": ["r²SCAN single point with electric field gradients (7 atoms, 2,916 k-points): 12 s on 16 vCPUs (AMD EPYC).", "r²SCAN single point with electric field gradients (7 atoms, 1,372 k-points): 17 s on 4 vCPUs (Intel Xeon).", "r²SCAN single point (7 atoms, 722 k-points): 19 s on 4 vCPUs (AMD EPYC).", "Together these used 5.6 vCPU-minutes."]}}